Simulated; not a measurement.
{"formula": "BaCu2(TeO3)2Cl2", "space_group": "P2_1", "property": "infrared spectrum", "method": {"name": "r²SCAN, from the harmonic vibrations at Γ and the Born charges, with those charges from Berry phases, and with the electronic permittivity in HSE06", "program": "dft", "known_error": "In our tests of r²SCAN on 200 measured infrared and Raman lines of 41 crystals, half of the frequencies were within 1.6% and nine in ten within 7%, soft ones worst, but no intensity was compared with a measurement; none of those tests was on a magnet."}, "notes": ["In our tests HSE06's electronic permittivity was 5% below the measured one in MnO, and 7 to 25% below PBEsol+U's in four oxides.", "By symmetry, the optical modes are 38A + 37B, seen in both Raman and infrared spectra.", "Only a few kinds of bond are examined in naming a mode's motion, so it may also stretch others.", "The lines are at their harmonic, transverse frequencies. Stability away from Γ wasn't calculated. Intensities are areas, averaged over directions and for a mole of the formula as it's written. A relative one has the largest as 100. Brackets give the direction of the field that is absorbed. Only the main shares of the kinetic energy are given.", "The values leave out spin–orbit coupling.", "The remaining notes are on the crystal's structure and ground state.", "r²SCAN can choose the wrong magnetic order, or give one to a crystal that really has none."], "caution": "The crystal's structure or ground state is in some doubt; see the notes after the results.", "structure": {"cell": {"a": 7.449, "b": 7.489, "c": 8.285, "beta": 97.67}, "sites": [["Ba", "2a", 0.1374, 0, 0.0673], ["Cu", "2a", 0.3095, 0.0272, 0.5976], ["Cu", "2a", 0.36, 0.4989, 0.086], ["Te", "2a", 0.1324, 0.3709, 0.3917], ["Te", "2a", 0.342, 0.6515, 0.767], ["Cl", "2a", 0.1104, 0.2578, 0.7616], ["Cl", "2a", 0.4529, 0.7312, 0.379], ["O", "2a", 0.1228, 0.8456, 0.6336], ["O", "2a", 0.1557, 0.3865, 0.1679], ["O", "2a", 0.1847, 0.1253, 0.3988], ["O", "2a", 0.1988, 0.6624, 0.9412], ["O", "2a", 0.4468, 0.886, 0.7677], ["O", "2a", 0.477, 0.068, 0.066]], "relaxed_in": "r²SCAN", "starting_structure": "a calculated one from the Materials Project"}, "values": {"infrared_active_lines": 75, "strongest_line_cm-1": 619, "its_intensity_km_per_mol": 1165, "total_intensity_km_per_mol": 6306, "highest_polar_longitudinal_frequency_cm-1": 750, "lines": [{"frequency_cm-1": 49, "symmetry": "A (∥ b)", "relative_intensity": 0, "raman_active": true, "kinetic_energy": "Ba 59%, Cl 20%"}, {"frequency_cm-1": 59, "symmetry": "A (∥ b)", "relative_intensity": 0, "raman_active": true, "kinetic_energy": "Te 36%, Cu 22%, Ba 21%"}, {"frequency_cm-1": 60, "symmetry": "B (⊥ b)", "relative_intensity": 6, "raman_active": true, "kinetic_energy": "Cl 34%, Te 19%, Ba 16%"}, {"frequency_cm-1": 69, "symmetry": "B (⊥ b)", "relative_intensity": 0, "raman_active": true, "kinetic_energy": "Ba 30%, Te 29%, Cu 17%"}, {"frequency_cm-1": 71, "symmetry": "A (∥ b)", "relative_intensity": 0, "raman_active": true, "kinetic_energy": "Cl 50%, Te 35%"}, {"frequency_cm-1": 76, "symmetry": "B (⊥ b)", "relative_intensity": 0, "raman_active": true, "kinetic_energy": "Cl 60%"}, {"frequency_cm-1": 77, "symmetry": "A (∥ b)", "relative_intensity": 2, "raman_active": true, "kinetic_energy": "Ba 40%, Cl 24%, Te 20%"}, {"frequency_cm-1": 79, "symmetry": "B (⊥ b)", "relative_intensity": 1, "raman_active": true, "kinetic_energy": "Te 33%, Cu 21%, Ba 17%"}, {"frequency_cm-1": 83, "symmetry": "A (∥ b)", "relative_intensity": 0, "raman_active": true, "kinetic_energy": "Ba 26%, Te 21%, Cu 21%"}, {"frequency_cm-1": 86, "symmetry": "B (⊥ b)", "relative_intensity": 1, "raman_active": true, "kinetic_energy": "Cu 39%, Cl 26%, Ba 22%"}, {"frequency_cm-1": 87, "symmetry": "A (∥ b)", "relative_intensity": 2, "raman_active": true, "kinetic_energy": "Ba 45%, Cu 19%, Te 18%"}, {"frequency_cm-1": 96, "symmetry": "A (∥ b)", "relative_intensity": 0, "raman_active": true, "kinetic_energy": "Cl 43%, Cu 28%, Te 17%"}, {"frequency_cm-1": 97, "symmetry": "B (⊥ b)", "relative_intensity": 0, "raman_active": true, "kinetic_energy": "Te 37%, Cl 27%, Ba 21%"}, {"frequency_cm-1": 99, "symmetry": "A (∥ b)", "relative_intensity": 0, "raman_active": true, "kinetic_energy": "Cu 35%, Cl 31%, Te 17%"}, {"frequency_cm-1": 107, "symmetry": "B (⊥ b)", "relative_intensity": 3, "raman_active": true, "kinetic_energy": "Ba 42%, Cu 23%, Te 15%"}, {"frequency_cm-1": 109, "symmetry": "A (∥ b)", "relative_intensity": 1, "raman_active": true, "kinetic_energy": "Te 41%, Cl 23%, O 19%"}, {"frequency_cm-1": 112, "symmetry": "B (⊥ b)", "relative_intensity": 0, "raman_active": true, "kinetic_energy": "Cl 38%, Ba 23%, Te 21%"}, {"frequency_cm-1": 114, "symmetry": "A (∥ b)", "relative_intensity": 0, "raman_active": true, "kinetic_energy": "Cl 50%, Te 26%"}, {"frequency_cm-1": 119, "symmetry": "B (⊥ b)", "relative_intensity": 2, "raman_active": true, "kinetic_energy": "Cu 28%, Te 24%, Cl 22%"}, {"frequency_cm-1": 121, "symmetry": "A (∥ b)", "relative_intensity": 4, "raman_active": true, "kinetic_energy": "Te 45%, Cl 22%, O 19%"}, {"frequency_cm-1": 122, "symmetry": "B (⊥ b)", "relative_intensity": 0, "raman_active": true, "kinetic_energy": "Te 35%, Cl 29%"}, {"frequency_cm-1": 125, "symmetry": "B (⊥ b)", "relative_intensity": 2, "raman_active": true, "kinetic_energy": "Cu 39%, Te 23%, Ba 16%"}, {"frequency_cm-1": 130, "symmetry": "A (∥ b)", "relative_intensity": 0, "raman_active": true, "kinetic_energy": "Cu 28%, Te 27%, Cl 20%"}, {"frequency_cm-1": 141, "symmetry": "B (⊥ b)", "relative_intensity": 3, "raman_active": true, "kinetic_energy": "Cl 53%, Te 27%"}, {"frequency_cm-1": 142, "symmetry": "A (∥ b)", "relative_intensity": 3, "raman_active": true, "kinetic_energy": "Te 33%, Cl 29%, Cu 21%"}, {"frequency_cm-1": 144, "symmetry": "A (∥ b)", "relative_intensity": 2, "raman_active": true, "kinetic_energy": "Cl 44%, Te 17%, O 16%"}, {"frequency_cm-1": 147, "symmetry": "B (⊥ b)", "relative_intensity": 1, "raman_active": true, "kinetic_energy": "Cl 46%, Te 35%"}, {"frequency_cm-1": 158, "symmetry": "B (⊥ b)", "relative_intensity": 5, "raman_active": true, "kinetic_energy": "Cl 33%, Cu 28%, O 24%"}, {"frequency_cm-1": 161, "symmetry": "A (∥ b)", "relative_intensity": 0, "raman_active": true, "kinetic_energy": "Cl 44%, Te 20%, Cu 17%"}, {"frequency_cm-1": 167, "symmetry": "A (∥ b)", "relative_intensity": 0, "raman_active": true, "kinetic_energy": "Cl 38%, O 31%, Te 21%"}, {"frequency_cm-1": 168, "symmetry": "B (⊥ b)", "relative_intensity": 0, "raman_active": true, "kinetic_energy": "Te 48%, O 23%"}, {"frequency_cm-1": 171, "symmetry": "A (∥ b)", "relative_intensity": 0, "raman_active": true, "kinetic_energy": "Cu 40%, O 34%"}, {"frequency_cm-1": 186, "symmetry": "B (⊥ b)", "relative_intensity": 6, "raman_active": true, "kinetic_energy": "Cl 40%, O 23%, Cu 18%"}, {"frequency_cm-1": 189, "symmetry": "B (⊥ b)", "relative_intensity": 4, "raman_active": true, "kinetic_energy": "O 50%, Cl 32%"}, {"frequency_cm-1": 195, "symmetry": "A (∥ b)", "relative_intensity": 2, "raman_active": true, "kinetic_energy": "O 33%, Cl 29%, Cu 22%"}, {"frequency_cm-1": 204, "symmetry": "A (∥ b)", "relative_intensity": 0, "raman_active": true, "kinetic_energy": "O 63%"}, {"frequency_cm-1": 206, "symmetry": "B (⊥ b)", "relative_intensity": 2, "raman_active": true, "kinetic_energy": "O 73%"}, {"frequency_cm-1": 209, "symmetry": "A (∥ b)", "relative_intensity": 1, "raman_active": true, "kinetic_energy": "Cu 38%, O 29%, Cl 21%"}, {"frequency_cm-1": 223, "symmetry": "A (∥ b)", "relative_intensity": 0, "raman_active": true, "kinetic_energy": "O 62%, Cu 20%"}, {"frequency_cm-1": 225, "symmetry": "B (⊥ b)", "relative_intensity": 4, "raman_active": true, "kinetic_energy": "Cu 28%, O 27%, Te 25%"}, {"frequency_cm-1": 228, "symmetry": "B (⊥ b)", "relative_intensity": 0, "raman_active": true, "kinetic_energy": "O 65%, Cu 19%"}, {"frequency_cm-1": 246, "symmetry": "A (∥ b)", "relative_intensity": 4, "raman_active": true, "kinetic_energy": "Cu 41%, O 31%, Cl 25%"}, {"frequency_cm-1": 247, "symmetry": "B (⊥ b)", "relative_intensity": 5, "raman_active": true, "kinetic_energy": "O 64%, Cl 15%"}, {"frequency_cm-1": 250, "symmetry": "A (∥ b)", "relative_intensity": 2, "raman_active": true, "kinetic_energy": "O 81%"}, {"frequency_cm-1": 258, "symmetry": "B (⊥ b)", "relative_intensity": 2, "raman_active": true, "kinetic_energy": "Cu 63%, O 18%"}, {"frequency_cm-1": 268, "symmetry": "B (⊥ b)", "relative_intensity": 4, "raman_active": true, "kinetic_energy": "O 49%, Cu 45%"}, {"frequency_cm-1": 268, "symmetry": "A (∥ b)", "relative_intensity": 2, "raman_active": true, "kinetic_energy": "O 52%, Cu 28%, Te 17%"}, {"frequency_cm-1": 294, "symmetry": "B (⊥ b)", "relative_intensity": 3, "raman_active": true, "kinetic_energy": "O 66%, Cu 26%"}, {"frequency_cm-1": 301, "symmetry": "A (∥ b)", "relative_intensity": 2, "raman_active": true, "kinetic_energy": "O 52%, Cu 37%"}, {"frequency_cm-1": 333, "symmetry": "B (⊥ b)", "relative_intensity": 0, "raman_active": true, "kinetic_energy": "O 76%"}, {"frequency_cm-1": 336, "symmetry": "A (∥ b)", "relative_intensity": 13, "raman_active": true, "kinetic_energy": "O 77%"}, {"frequency_cm-1": 356, "symmetry": "A (∥ b)", "relative_intensity": 7, "raman_active": true, "kinetic_energy": "O 86%", "motion": "stretches Cu–O"}, {"frequency_cm-1": 373, "symmetry": "A (∥ b)", "relative_intensity": 11, "raman_active": true, "kinetic_energy": "O 84%", "motion": "stretches Cu–O"}, {"frequency_cm-1": 374, "symmetry": "B (⊥ b)", "relative_intensity": 0, "raman_active": true, "kinetic_energy": "O 86%"}, {"frequency_cm-1": 400, "symmetry": "B (⊥ b)", "relative_intensity": 3, "raman_active": true, "kinetic_energy": "O 87%", "motion": "stretches Cu–O"}, {"frequency_cm-1": 422, "symmetry": "B (⊥ b)", "relative_intensity": 21, "raman_active": true, "kinetic_energy": "O 79%, Cu 16%", "motion": "stretches Cu–O"}, {"frequency_cm-1": 433, "symmetry": "A (∥ b)", "relative_intensity": 0, "raman_active": true, "kinetic_energy": "O 83%", "motion": "stretches Cu–O"}, {"frequency_cm-1": 470, "symmetry": "B (⊥ b)", "relative_intensity": 33, "raman_active": true, "kinetic_energy": "O 87%", "motion": "stretches Cu–O"}, {"frequency_cm-1": 479, "symmetry": "A (∥ b)", "relative_intensity": 16, "raman_active": true, "kinetic_energy": "O 85%", "motion": "stretches Cu–O"}, {"frequency_cm-1": 495, "symmetry": "A (∥ b)", "relative_intensity": 3, "raman_active": true, "kinetic_energy": "O 90%", "motion": "stretches Cu–O"}, {"frequency_cm-1": 497, "symmetry": "B (⊥ b)", "relative_intensity": 40, "raman_active": true, "kinetic_energy": "O 88%", "motion": "stretches Cu–O"}, {"frequency_cm-1": 535, "symmetry": "A (∥ b)", "relative_intensity": 0, "raman_active": true, "kinetic_energy": "O 88%", "motion": "stretches Cu–O"}, {"frequency_cm-1": 546, "symmetry": "B (⊥ b)", "relative_intensity": 26, "raman_active": true, "kinetic_energy": "O 89%", "motion": "stretches Cu–O"}, {"frequency_cm-1": 619, "symmetry": "B (⊥ b)", "relative_intensity": 100, "raman_active": true, "kinetic_energy": "O 90%", "motion": "stretches Te–O"}, {"frequency_cm-1": 623, "symmetry": "A (∥ b)", "relative_intensity": 3, "raman_active": true, "kinetic_energy": "O 91%", "motion": "stretches Te–O"}, {"frequency_cm-1": 631, "symmetry": "A (∥ b)", "relative_intensity": 34, "raman_active": true, "kinetic_energy": "O 91%", "motion": "stretches Te–O"}, {"frequency_cm-1": 644, "symmetry": "B (⊥ b)", "relative_intensity": 18, "raman_active": true, "kinetic_energy": "O 92%", "motion": "stretches Te–O"}, {"frequency_cm-1": 666, "symmetry": "A (∥ b)", "relative_intensity": 16, "raman_active": true, "kinetic_energy": "O 94%", "motion": "stretches Te–O"}, {"frequency_cm-1": 676, "symmetry": "A (∥ b)", "relative_intensity": 19, "raman_active": true, "kinetic_energy": "O 91%", "motion": "stretches Te–O"}, {"frequency_cm-1": 677, "symmetry": "B (⊥ b)", "relative_intensity": 58, "raman_active": true, "kinetic_energy": "O 92%", "motion": "stretches Te–O"}, {"frequency_cm-1": 693, "symmetry": "B (⊥ b)", "relative_intensity": 6, "raman_active": true, "kinetic_energy": "O 92%", "motion": "stretches Te–O"}, {"frequency_cm-1": 723, "symmetry": "B (⊥ b)", "relative_intensity": 14, "raman_active": true, "kinetic_energy": "O 93%", "motion": "stretches Te–O"}, {"frequency_cm-1": 731, "symmetry": "A (∥ b)", "relative_intensity": 0, "raman_active": true, "kinetic_energy": "O 93%", "motion": "stretches Te–O"}, {"frequency_cm-1": 743, "symmetry": "B (⊥ b)", "relative_intensity": 0, "raman_active": true, "kinetic_energy": "O 94%", "motion": "stretches Te–O"}, {"frequency_cm-1": 743, "symmetry": "A (∥ b)", "relative_intensity": 7, "raman_active": true, "kinetic_energy": "O 94%", "motion": "stretches Te–O"}]}, "ground_state": {"method": "r²SCAN", "program": "dft", "energy_above_hull_meV_per_atom": 0, "magnetic_order": "ferrimagnetic"}, "notes_on_the_results": {"notes": ["The Born charges, as means over directions and each element's atoms, are 2.84 for Ba, 1.93 for Cu, 3.63 for Te, −1.39 for Cl and −1.86 for O. A line's dipole needn't follow from the mean Born charges, since their principal values run from 1.01 to 2.75 for Cu, from 2.11 to 5.12 for Te, from −1.84 to −1.04 for Cl and from −3.88 to −0.87 for O.", "The remaining notes are on the crystal's structure and ground state.", "Its opposed Cu moments are equal, as in an antiferromagnet, and it counts as ferrimagnetic only because no symmetry relates their sites.", "Without a U, the gap in r²SCAN of a compound with moments on an open d shell can be several times too narrow."]}, "run_times": {"this_property": ["r²SCAN finite-difference Γ-point phonons with their ground state (26 atoms, 54 k-points, spin-polarised): 35 min on 16 vCPUs (Intel Xeon).", "r²SCAN single point with Berry-phase polarisation, 79 runs (26 atoms, 5×5×5 k-mesh, spin-polarised): 46 s to 5.3 min each on 16 vCPUs, summing to 1.8 h.", "HSE06 single point (26 atoms, 3×3×3 k-mesh, spin-polarised): 69 s on 16 vCPUs (AMD EPYC).", "HSE06 DFPT permittivity and Born charges with their ground state (26 atoms, 3×3×3 k-mesh, further k-points of its own for the field's response, spin-polarised): 8.4 min on 32 vCPUs (AMD EPYC).", "Together these used 44 vCPU-hours."]}}